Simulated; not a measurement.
{"formula": "WBe22", "space_group": "Fd-3m", "property": "surface energy and work function", "of": {"face": "(1 0 0)", "termination": "half a plane of Be, with Be at 0.11 Å beneath it as cut"}, "method": {"name": "r²SCAN on a slab", "program": "dft", "known_error": "In our r²SCAN tests, work functions were 0.2 eV too low on average and up to 0.7 (37 faces of 16 crystals), and five elements' mean surface energies within 21% of measurement; compounds' are untested."}, "notes": ["The surface stress is rough: in our test on one face of a metal, it went from 0.8 to 1.9 N/m with the mesh and the thickness.", "The cut leaves half of one plane on each side, and a face that ends in a whole plane can have very different values.", "The cut breaks 77.9 Be–Be (2.05 to 2.46 Å) and 9.0 W–Be (2.50 to 2.53 Å) bonds per nm², for the two new faces together.", "The slab is bare and stoichiometric. A learned potential (PET-OMat) chose its cut and starting positions, from which r²SCAN relaxed it. A reconstruction may have been missed, and no other thickness was tried.", "The values leave out spin–orbit coupling."], "values": {"surface_energy_J_per_m2": 2.45, "work_function_eV": 4.89, "tensile_surface_stress_averaged_over_directions_N_per_m": 2.2, "outer_atoms_move_out_from_slab_middle_A": {"Be": {"least": -0.41, "greatest": 0.02}}}, "structure": {"origin_choice": 2, "cell": {"a": 11.554}, "sites": [["W", "8a", 0.125, 0.125, 0.125], ["Be", "16c", 0, 0, 0], ["Be", "16d", 0.5, 0.5, 0.5], ["Be", "48f", 0.4904, 0.125, 0.125], ["Be", "96g", 0.0598, 0.0598, 0.3238]], "relaxed_in": "r²SCAN", "starting_structure": "a calculated one from the Materials Project", "slab": {"atoms": 92, "thickness_A": 11.6, "surface_cell": {"a": 8.17, "b": 8.17, "gamma": 90.0}}}, "ground_state": {"method": "r²SCAN", "program": "dft", "energy_above_hull_meV_per_atom": 19, "magnetic_order": "none"}, "notes_on_the_results": {"notes": ["Another cut of this face gives 2.51 J/m², as the mean of its two sides."]}, "run_times": {"this_property": ["The learned potential PET-OMat, first guess at the structure, which DFT may not use (46 atoms): 9 s on 4 vCPUs (AMD EPYC).", "The learned potential PET-OMat, screening and relaxations of candidate slabs, 5 runs: from 14 s (at most 112 atoms) to 4.1 min (at most 200 atoms, 4 faces) on 16 vCPUs, summing to 10 min.", "r²SCAN relaxation in a fixed cell, 6 runs (cell with vacuum): from 45 s (92 atoms, 25 k-points, 5 steps) to 2.8 min (138 atoms, 20 k-points, 6 steps) on 16 vCPUs (Intel Xeon), summing to 8.4 min.", "r²SCAN single point, 9 runs: from 40 s to 2.2 min (both of those: 138 atoms, 35 k-points, cell with vacuum) on 16 vCPUs, summing to 11 min.", "Together these used 7.9 vCPU-hours.", "These runs were for 6 cuts of its faces together."]}}